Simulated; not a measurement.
{"formula": "Na2Tl3RhF9", "space_group": "P-3m1", "property": "relaxed structure and formation energy", "method": {"name": "r²SCAN", "program": "our DFT code", "known_error": "On oxides and halides in our tests, it missed measured formation enthalpies by 0.07 eV per atom and volumes by 1% on average. Its competing phases and elements may have used any of our builds. Put on one zero, their energies agreed within 0.13 meV per atom in nine of ten, but about one magnetic run in fifty ended in another state."}, "notes": ["A learned potential took the relaxation's first steps, and DFT finished it. No distortion of lower symmetry was looked for, except any that an order of spins or orbitals brings, so the crystal may be unstable against one.", "The values with spin–orbit coupling rest on a further run, with no atom moved and the spins started along c. All the others leave it out. In our tests on six compounds, our DFT code and VASP differed by 0.01 eV per atom on average in the coupling's effect on the formation energy.", "The hull is built from a list of measured and predicted phases of these elements, in the same method. Most of those were relaxed by a learned potential and then loosely by DFT, which in a few left the potential's cell as it was.", "In our tests the cohesive energies of 22 transition metals missed by 0.4 eV per atom on average, and a compound carries its elements' errors in proportion.", "Without spin–orbit coupling, which lowers free atoms of Tl, Pb, Bi and Po, the cohesive energy is too high.", "A label such as Tl1 counts that element's sites, in the structure's order.", "The formation energy is relative to bcc Na, hcp Tl, fcc Rh and F₂ molecules.", "Our list of phases has no other structure of this formula, so none was compared.", "Its gap is called direct or indirect in the zone of the magnetic cell, which is twice as large as the crystal's primitive cell and folds its bands.", "The magnetic orders were compared without spin–orbit coupling, which is strong on Rh, and can change which is lowest.", "r²SCAN can choose the wrong magnetic order, or give one to a crystal that really has none."], "caution": "Some of these results are doubtful; see the notes after them.", "structure": {"cell": {"a": 6.089, "c": 7.43}, "sites": [["Na", "2d", "1/3", "2/3", 0.19], ["Tl", "1a", 0, 0, 0], ["Tl", "2d", "1/3", "2/3", 0.7484], ["Rh", "1b", 0, 0, 0.5], ["F", "3e", 0.5, 0, 0], ["F", "6i", 0.1483, 0.8517, 0.3489]], "relaxed_in": "r²SCAN", "before_relaxation": {"source": "a calculated one from the Alexandria database", "space_group": "P-3m1", "cell": {"a": 6.229, "c": 7.59}, "sites": [["Na", "2d", "1/3", "2/3", 0.1896], ["Tl", "1a", 0, 0, 0], ["Tl", "2d", "1/3", "2/3", 0.7516], ["Rh", "1b", 0, 0, 0.5], ["F", "3e", 0.5, 0, 0], ["F", "6i", 0.1474, 0.8526, 0.3483]]}}, "values": {"formation_energy_eV_per_atom": -2.199, "energy_above_hull_meV_per_atom": 62, "cohesive_energy_eV_per_atom": 3.65, "band_gap_eV": 0.12, "gap_is_direct": false, "least_direct_gap_eV": 0.18, "density_g_per_cm3": 6.49, "volume_Å3_per_atom": 15.91, "magnetic_order": "antiferromagnetic", "kind_of_order_is_decided_in_this_method": true, "net_moment_μB_per_formula_unit": 0.0, "formation_energy_with_spin_orbit_eV_per_atom": -2.163, "band_gap_with_spin_orbit_eV": 0.12, "dimensions_of_bonding": 3, "is_polar": false, "nearest_neighbours_Å": {"Rh–F": 1.93, "Na–F": 2.25, "Tl–F": 2.57}, "neighbours": {"Na": "6 F (3 at 2.25 and 3 at 2.28 Å) [NaF₆ octahedron, angles 85 to 96°]", "Tl1": "12 F (6 at 3.03 and 6 at 3.04 Å) [TlF₁₂ cuboctahedron]", "Tl2": "3 F at 2.57 Å [distorted TlF₃ trigonal pyramid]", "Rh": "6 F at 1.93 Å [RhF₆ octahedron]", "F1": "2 Na at 2.25 Å (180° apart) and 4 Tl (2 at 2.57 and 2 at 3.04 Å)", "F2": "1 Rh at 1.93 Å, 1 Na at 2.28 Å and 1 Tl at 3.03 Å"}, "shortest_distances_of_other_pairs_Å": {"Na–Tl": 3.28, "Tl–Rh": 3.71, "Tl–Tl": 3.98}, "lowest_mixture_of_other_formulas": [{"formula": "NaTl2RhF6", "space_group": "Fm-3m", "share_of_atoms": 0.667, "formation_energy_eV_per_atom": -2.186, "structure_is_from": "the Materials Project"}, {"formula": "NaTl3F6", "space_group": "Fm-3m", "share_of_atoms": 0.167, "formation_energy_eV_per_atom": -2.209, "structure_is_from": "the Materials Project"}, {"formula": "Na2TlF5", "space_group": "Pnma", "share_of_atoms": 0.133, "formation_energy_eV_per_atom": -2.532, "structure_is_by_analogy": true}, {"formula": "NaF", "space_group": "Fm-3m", "share_of_atoms": 0.033, "formation_energy_eV_per_atom": -2.951, "structure_is_from": "the Materials Project"}], "energy_above_that_mixture_meV_per_atom": 62}, "notes_on_the_results": {"notes": ["Through its 6 F, Na shares faces with 4 Tl, and corners with 3 Na (Na–F–Na 180°), 3 Tl and 3 Rh. Through its 12 F, Tl1 shares faces with 6 Na and 2 Rh, edges with 6 Tl, and corners with 6 Tl. Through its 3 F, Tl2 shares a face with 1 Na, edges with 3 Tl, and corners with 3 Na and 3 Tl (Tl–F–Tl 180°). Through its 6 F, Rh shares faces with 2 Tl, and corners with 6 Na.", "In its magnetic order, a distortion strains the crystal by up to 0.3% and shifts atoms by up to 0.08 Å, which is averaged out in the structure that is given. Before that averaging, Rh has 6 F (4 at 1.91 and 2 at 1.95 Å).", "Spin–orbit coupling changes the gap by at most a third, and on average narrows the direct gaps by under a third of the least one, so the bands are taken not to be inverted by it. Its band edges weren't searched for again with spin–orbit coupling, so its gap with that may be too wide.", "Without a U, the gap in r²SCAN of a compound with moments on an open d shell can be several times too narrow."]}, "run_times": {"relaxation_and_ground_state": ["The learned potential PET-MAD, first guess at the structure, which DFT may not use (15 atoms): 12 s on 4 vCPUs (Intel Xeon).", "Our DFT code, r²SCAN single point, 7 runs (15 atoms): from 11 s (4×4×4 k-mesh, spin-polarised, light settings) to 25 s (144 k-points, spin-polarised, light settings) on 4 vCPUs (Intel Xeon), summing to 2.1 min.", "Our DFT code, r²SCAN single point, 4 runs (30 atoms, spin-polarised, light settings): from 10 s (50 k-points) to 25 s (72 k-points) on 16 vCPUs (Intel Xeon), summing to 77 s.", "Our DFT code, r²SCAN relaxation, 6 runs (spin-polarised): from 21 s (15 atoms, 8×8×8 k-mesh, 2 steps) to 1.8 min (30 atoms, 256 k-points, 2 steps) on 16 vCPUs (Intel Xeon), summing to 6.2 min.", "Our DFT code, r²SCAN single point with band energies, 3 runs (30 atoms, spin-polarised): from 32 s (36 k-points, bands at 15 k-points) to 1.8 min (256 k-points, bands at 89 k-points) on 16 vCPUs (Intel Xeon), summing to 3.6 min.", "Our DFT code, r²SCAN+SOC single point with band energies (30 atoms, 36 k-points, bands at 15 k-points): 76 s on 16 vCPUs (Intel Xeon).", "Together these used 3.4 vCPU-hours."]}}